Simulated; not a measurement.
{"material": "amorphous C₅₅B₄₀H₅ at 2.449 g/cm³", "nominal_atomic_percent": {"B": 40.0, "C": 55.0, "H": 5.0}, "how_its_cells_were_made": "Learned potentials (NEPs) cooled 6 melts of about 103 atoms (starting temperature 3700 to 4000 K) at 33 to 130 K/ps, at the stated density. Of several coolings of each, the amorphous one of lowest energy was annealed by the learned potential PET-MAD. The amorphous ones were 5 from NEP89. VASP, in r²SCAN+rVV10 without spin, then relaxed each glass's atoms at 0 K. Springs hindered gas molecules from forming while it was hot. The density is an input. So fast a quench leaves far more dangling bonds than a real film has, and the composition may really crystallise or unmix.", "remarks": ["Some of these results are doubtful; see the notes after them."], "cell": "Number 1 of 5. One cell's values scatter about the glass's.", "atoms_in_the_cell": {"B": 41, "C": 56, "H": 5}, "structure": {"method": "A learned potential's quench, last relaxed in r²SCAN+rVV10 by our DFT code.", "cubic_cell_side_angstrom": 9.126, "positions_angstrom": {"B": [[6.02, 5.31, 8.15], [4.44, 6.17, 3.22], [0.02, 4.27, 6.55], [6.14, 3.55, 0.71], [6.84, 0.59, 7.21], [3.39, 3.74, 8.84], [7.67, 1.11, 3.4], [1.11, 6.68, 7.75], [0.83, 8.86, 4.8], [7.14, 7.73, 3.47], [8.77, 8.37, 6.38], [4.79, 5.68, 5.78], [4.99, 8.75, 4.97], [3.53, 6.26, 7.94], [8.58, 3.98, 4.18], [1.19, 1.67, 3.49], [6.2, 4.85, 4.05], [5.96, 8.99, 1.75], [2.93, 4.85, 4.65], [6.14, 6.28, 0.89], [3.01, 8.35, 8.73], [4.73, 3.26, 5.23], [1.18, 3.27, 5.24], [0.49, 6.84, 3.11], [8.63, 8.98, 1.62], [2.76, 7.29, 4.87], [0.21, 1.23, 7.61], [1.32, 8.7, 8.26], [5.33, 8.46, 9.05], [8.63, 3.57, 2.09], [0.16, 6.95, 5.18], [2.74, 0.98, 4.84], [8.57, 1.67, 5.45], [0.75, 7.88, 1.27], [1.24, 5.25, 0.87], [3.47, 8.74, 2.72], [8.29, 5.86, 1.08], [4.54, 3.47, 3.13], [5.33, 7.64, 7.12], [7.6, 7.44, 5.12], [3.1, 1.65, 7.28]], "C": [[0.87, 3.74, 1.19], [5.97, 3.81, 8.38], [0.56, 6.4, 1.6], [3.2, 2.68, 0.81], [4.36, 8.59, 6.41], [7.37, 6.29, 9.01], [1.38, 7.56, 4.12], [2.28, 2.41, 4.5], [1.4, 1.5, 1.94], [8.73, 3.19, 5.48], [9.12, 0.95, 4.19], [8.23, 0.7, 6.6], [1.92, 0.13, 5.95], [1.53, 4.78, 5.3], [7.31, 8.82, 2.42], [2.52, 7.42, 7.5], [0.55, 4.16, 7.97], [3.79, 0.12, 4.1], [5.48, 2.21, 2.83], [4.15, 7.36, 2.2], [1.67, 0.91, 7.24], [5.14, 1.17, 1.76], [1.31, 5.33, 8.44], [8.86, 1.93, 8.95], [2.56, 0.45, 1.62], [6.27, 7.91, 4.67], [3.77, 6.14, 4.63], [5.23, 4.87, 2.82], [5.19, 2.87, 7.58], [6.53, 8.36, 7.96], [5.72, 4.48, 5.43], [5.64, 1.56, 6.85], [4.35, 0.75, 7.15], [7.7, 5.15, 3.63], [5.6, 1.93, 5.32], [5.3, 7.54, 1.16], [6.15, 4.88, 1.64], [7.63, 4.88, 2.08], [8.22, 6.58, 3.86], [0.54, 5.59, 5.84], [8.96, 1.33, 1.23], [2.85, 5.19, 8.89], [6.25, 1.65, 4.11], [0.35, 3.27, 8.98], [6.4, 2.33, 1.65], [4.99, 6.15, 7.3], [3.82, 3.01, 7.57], [2.01, 8.53, 0.69], [7.86, 2.11, 2.1], [9.08, 7.72, 7.8], [2.89, 8.1, 6.2], [3.81, 1.26, 0.9], [1.94, 2.73, 1.37], [7.68, 7.48, 8.31], [4.14, 0.33, 8.71], [3.44, 3.44, 4.26]], "H": [[7.79, 2.09, 8.79], [0.22, 3.52, 3.25], [3.3, 6.94, 1.64], [2.93, 5.56, 0.84], [6.53, 4.3, 6.13]]}}, "density": {"method": "It's an input.", "g_per_cm3": 2.45}, "pressure": {"method": "The static pressure at that density, in r²SCAN+rVV10 by our DFT code.", "known_error": "It was within 1.5 GPa of VASP's in 19 films. It depends on the quench, and isn't a prediction of a deposited film's stress.", "gpa": 3.3}, "thermal_conductivity": {"method": "Calculated by the harmonic theory of Allen and Feldman, in r²SCAN+rVV10 without spin, by our plane-wave PAW DFT code. That relaxed the cell's atoms again at its volume, to 0.003 eV/Å, and found its force constants by perturbation theory, at 500 eV and the k-point (¼, ¼, ¼). They were interpolated to 4×4×4 wavevectors. The long-ranged forces of the Born charges are left out in this cell, where the filled and empty levels at that k-point, which may be a defect's, lie within 0.5 eV, and the levels there are smeared by 0.05 eV. A mode's diffusivity sums its couplings to the others by the heat flux, and we gave that sum's delta function a Gaussian's standard deviation of 2.4 meV, which is four spacings of the lower half of the modes. The modes have Bose–Einstein statistics, and the structure is frozen at every temperature. Anharmonicity, the long free paths of sound waves, any electrons' heat and a film's interfaces are left out.", "known_error": "It failed its check, and can read far too low. For 17 films of silicon nitride, silicon and carbon at room temperature, it gave a median 0.7 of the measured value, and 0.4 to 1.0 for eight in ten. It told them apart no better than one constant does. Hydrogenated silicon came out at a third of the measured value, and a bulk diamond-like carbon at under a tenth. Three carbon films read 0.8 to 1.5 at room temperature, and 0.4 to 0.9 at 100 K.", "cautions": ["Some of these results are doubtful; see the notes after them."], "at_300_k_w_per_m_k": 1.78, "along_x_y_and_z_at_300_k_w_per_m_k": [1.67, 2.02, 1.65], "by_temperature_w_per_m_k": {"100 K": 0.459, "150 K": 0.838, "200 K": 1.2, "250 K": 1.52, "300 K": 1.78, "400 K": 2.16, "500 K": 2.39, "600 K": 2.55}, "notes_on_the_results": {"cautions": ["In this cell, halving or doubling the Gaussian changes the value at 100 K by 24%."]}}, "notes_on_the_results": {"remarks": ["1 of the 6 melts ended with crystallites or stacked layers, and is left out."]}, "run_times": ["r²SCAN+rVV10 relaxation, perturbation theory and Allen–Feldman sums in our DFT code (102 atoms): 270 s on 16 vCPUs (AMD EPYC)."]}